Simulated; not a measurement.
{"formula": "LaSbS3", "space_group": "P2_1/c", "property": "band gap", "method": {"name": "HSE06, without phonons or spin–orbit coupling, but for the values that name the coupling", "program": "dft", "known_error": "In our tests on 150 semiconductors to which it gave 1 to 4 eV, HSE06 missed the measured gap by 0.3 eV on average, and was up to about 1 eV too narrow in ionic ones."}, "notes": ["HSE06's band edges were sought on its k-mesh, at points where the ground state's bands lie at or near their edges, and where its own levels pointed to a narrower gap. So a place that symmetry doesn't fix is usually taken from those bands, and is only rough.", "The change that spin–orbit coupling makes to the gap is from HSE06 made self-consistent with it.", "Coordinates of k are in the reciprocal axes of the conventional cell."], "caution": "The crystal's structure or ground state is in some doubt; see the notes after the results.", "structure": {"cell": {"a": 7.323, "b": 7.529, "c": 10.049, "beta": 111.98}, "sites": [["La", "4e", 0.0399, 0.2451, 0.1615], ["Sb", "4e", 0.4113, 0.6477, 0.6923], ["S", "4e", 0.1548, 0.6217, 0.1378], ["S", "4e", 0.2388, 0.052, 0.9913], ["S", "4e", 0.285, 0.5125, 0.858]], "relaxed_in": "r²SCAN+rVV10", "starting_structure": "a calculated one from the Alexandria database"}, "values": {"band_gap_eV": 2.26, "gap_type": "indirect", "valence_top_at": "zone-boundary point k = (0.5, 0, 0)", "conduction_bottom_at": "near k = (0.42, 0.38, 0.08)", "least_direct_gap_eV": 2.51, "least_direct_gap_at": "near k = (0.47, 0, −0.09)", "band_gap_with_spin_orbit_eV": 2.24, "least_direct_gap_with_spin_orbit_eV": 2.48}, "ground_state": {"method": "r²SCAN+rVV10", "program": "dft", "energy_above_hull_meV_per_atom": 36, "band_gap_eV": 1.81, "band_gap_with_spin_orbit_eV": 1.79, "magnetic_order": "none"}, "notes_on_the_results": {"notes": ["The remaining notes are on the crystal's structure and ground state.", "The crystal's relaxation moved far from the starting structure."]}, "run_times": {"this_property": ["HSE06 single point with band energies (20 atoms, 24 k-points, bands at 6 k-points): 40 s on 32 vCPUs (AMD EPYC).", "HSE06 single point with band energies (20 atoms, 12 k-points, bands at 3 k-points): 34 s on 16 vCPUs (Intel Xeon).", "HSE06+SOC single point with band energies (20 atoms, 12 k-points, bands at 3 k-points): 2.5 min on 32 vCPUs (AMD EPYC).", "Together these used 1.9 vCPU-hours."]}}